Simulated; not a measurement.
{"formula": "K3Tl2Br5", "space_group": "C2/m", "property": "band gap", "method": {"name": "HSE06, without phonons or spin–orbit coupling, but for the values that name the coupling", "program": "dft", "known_error": "In our tests on ten halides of Tl or Pb, HSE06 without spin–orbit coupling missed the measured gap by 0.3 eV on average, either way."}, "notes": ["The change that spin–orbit coupling makes to the gap is from HSE06 made self-consistent with it.", "In our tests on five halides of Tl or Pb, HSE06's gap with the coupling was 0.4 to 1.0 eV narrower than the measured one.", "Coordinates of k are in the reciprocal axes of the conventional cell."], "values": {"band_gap_eV": 4.45, "gap_type": "direct", "valence_top_at": "zone-boundary point k = (1, 0, 0)", "conduction_bottom_at": "zone-boundary point k = (1, 0, 0)", "least_direct_gap_eV": 4.45, "band_gap_with_spin_orbit_eV": 4.16, "least_direct_gap_with_spin_orbit_eV": 4.16}, "structure": {"cell": {"a": 16.847, "b": 4.384, "c": 12.073, "beta": 126.97}, "sites": [["K", "2a", 0, 0, 0], ["K", "4i", 0.3887, 0, 0.6275], ["Tl", "4i", 0.1708, 0, 0.7703], ["Br", "2d", 0, 0.5, 0.5], ["Br", "4i", 0.2089, 0, 0.3005], ["Br", "4i", 0.3952, 0, 0.0795]], "relaxed_in": "r²SCAN+rVV10", "starting_structure": "a calculated one from the Alexandria database"}, "ground_state": {"method": "r²SCAN+rVV10", "program": "dft", "energy_above_hull_meV_per_atom": 72, "band_gap_eV": 3.92, "band_gap_with_spin_orbit_eV": 3.62, "magnetic_order": "none"}, "run_times": {"this_property": ["HSE06 single point with band energies (10 atoms, 24 k-points, bands at 4 k-points): 7 s on 16 vCPUs (AMD EPYC).", "HSE06 single point (10 atoms, 16 k-points): 10 s on 16 vCPUs (Intel Xeon).", "HSE06+SOC single point (10 atoms, 16 k-points): 36 s on 16 vCPUs (Intel Xeon).", "Together these used 14 vCPU-minutes."]}}